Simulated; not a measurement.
{"formula": "C13H11BrN2O3S", "space_group": "P2_1", "property": "refractive index and optical absorption", "method": {"name": "r²SCAN+rVV10 by independent particles, moved to HSE06's gap, without excitons, local fields, phonons or spin–orbit coupling", "program": "dft", "known_error": "In our tests on three crystals of molecules or rare-gas atoms the refractive index was 6 to 9% too high, partly because their relaxed cells are denser than the measured ones."}, "notes": ["Local fields, which are strong in a molecule or a molecular ion, would lower the index most along its bonds, and can halve the birefringence, though they hardly changed a carbonate's.", "The onsets rest on HSE06's gap, which is too narrow in such crystals, and leave out excitons, which lower a real edge and so take back much of that error, or reverse it. In our two tests, that gap lay 0.3 and 0.4 eV above the measured edge of absorption.", "Coordinates of k are in the reciprocal axes of the conventional cell.", "The remaining notes are on the crystal's structure and ground state.", "In a crystal of molecules, the gap in r²SCAN+rVV10 was typically 35 to 45% narrower than by G₀W₀ in our tests."], "values": {"refractive_index_at_long_wavelengths": 1.93, "electronic_permittivity": 3.73, "refractive_index_at_589_nm": 2.07, "refractive_index_at_589_nm_by_polarisation": {"along a": 1.96, "along b": 2.07, "perpendicular to the ab plane": 2.18}, "birefringence_at_long_wavelengths": 0.151, "birefringence_at_589_nm": 0.214, "abbe_number": 5.9, "onset_of_direct_absorption_at_1_per_μm_eV": 2.95, "onset_above_band_gap_eV": 0.0, "onset_of_direct_absorption_at_10_per_μm_eV": 2.95, "direct_absorption_at_589_nm_per_μm": 0, "efficiency_of_an_ideal_solar_cell_0.5_μm_thick_by_direct_absorption_percent": 5.3}, "structure": {"cell": {"a": 6.07, "b": 4.454, "c": 23.4, "beta": 93.93}, "sites": [["C", "2a", -0.0035, 0, 0.1686], ["C", "2a", 0.029, 0.9624, 0.7129], ["C", "2a", 0.0505, 0.2004, 0.3767], ["C", "2a", 0.0835, 0.2862, 0.7918], ["C", "2a", 0.077, 0.8348, 0.9112], ["C", "2a", 0.1167, 0.3889, 0.334], ["C", "2a", 0.1405, 0.437, 0.0938], ["C", "2a", 0.1499, 0.6207, 0.8744], ["C", "2a", 0.1622, 0.5821, 0.6278], ["C", "2a", 0.2188, 0.0988, 0.1734], ["C", "2a", 0.24, 0.8332, 0.7177], ["C", "2a", 0.2866, 0.3202, 0.1361], ["C", "2a", 0.3062, 0.6444, 0.6752], ["H", "2a", 0.1612, 0.1494, 0.4137], ["H", "2a", 0.1947, 0.6077, 0.0649], ["H", "2a", 0.2609, 0.2418, 0.7956], ["H", "2a", 0.2044, 0.6923, 0.4995], ["H", "2a", 0.2793, 0.4902, 0.3376], ["H", "2a", 0.3184, 0.5396, 0.8784], ["H", "2a", 0.2751, 0.8335, 0.2356], ["H", "2a", 0.3539, 0.8738, 0.7545], ["H", "2a", 0.4547, 0.4027, 0.1409], ["H", "2a", 0.4471, 0.7613, 0.5369], ["H", "2a", 0.4694, 0.5451, 0.6786], ["O", "2a", 0.0806, 0.2014, 0.544], ["O", "2a", 0.3627, 0.9846, 0.2133], ["O", "2a", 0.4562, 0.2153, 0.5939], ["N", "2a", 0.0484, 0.6639, 0.2472], ["N", "2a", 0.3372, 0.6009, 0.5225], ["S", "2a", 0.2611, 0.3707, 0.5713], ["Br", "2a", 0.2771, 1.0013, 0.9688]], "relaxed_in": "r²SCAN+rVV10", "starting_structure": "a measured one from the Crystallography Open Database"}, "ground_state": {"method": "r²SCAN+rVV10", "program": "dft", "energy_above_hull_meV_per_atom": 279, "magnetic_order": "none"}, "notes_on_the_results": {"notes": ["Every transition is moved up by 0.66 eV, which makes the least direct gap 2.95 eV, as in HSE06. That is also its band gap.", "The transition across r²SCAN+rVV10's least direct gap, at the zone-boundary point k = (0.5, 0.5, −0.5), is allowed: its Kane energy 2|p|²/m is 1.43 eV, as a mean over polarisations. Several states lie at each end, and the Kane energy is summed over those at one end.", "Some polarisation reaches 1 per μm at 2.95 eV, and at 3.50 eV all of them do, a spread of 0.56 eV. The first polarisation lies along b and the last at 33° from a, 90° apart.", "Up to 10 eV, the mean ε₂, smoothed by 0.1 eV, has 5 peaks, of which the lowest in energy and the most prominent are 3.6 at 3.1 eV, 3.2 at 3.6 eV, 2.3 at 4.2 eV and 2.5 at 5.6 eV.", "Sunlight (AM1.5G) offers 2.2 mA/cm² above the band gap of 2.95 eV, of which a film 500 nm thick on a mirror, with no reflection at its front, absorbs 2.2. With only the radiative loss of a perfect absorber with that gap, a film's efficiency would be 5.3%."]}, "run_times": {"this_property": ["HSE06 single point with band energies (62 atoms, 18 k-points, bands at 6 k-points): 63 s on 32 vCPUs (Intel Xeon).", "r²SCAN+rVV10 single point with independent-particle optics (62 atoms, 30 k-points, 256 bands, k·p interpolation between the k-points): 36 s on 16 vCPUs (AMD EPYC).", "r²SCAN+rVV10 single point with independent-particle optics (62 atoms, 30 k-points, 1 k-point for the optics, 81 empty bands): 62 s on 16 vCPUs (Intel Xeon).", "Together these used 60 vCPU-minutes."]}}